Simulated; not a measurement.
{"formula": "Cr2GaC", "space_group": "P6_3/mmc", "property": "the elastic constants, and the bulk, shear and Young's moduli, in a hybrid", "method": {"name": "small strains in a hybrid, starting from the crystal as relaxed in PBE0", "program": "dft", "run_in": "PBE0", "in_general": "The crystal is strained slightly along each independent direction, in the hybrid that relaxed it and its own magnetic order. Each cell's atoms are relaxed on a coarse k-mesh, and r²SCAN's change of stress on a fine one corrects for that, except in a magnetic or correlated insulator, or where a strain nearly closes r²SCAN's gap. The moduli are Hill's means at 0 K. The DFT code relaxes the crystal and each strained cell's atoms, and gives the stresses. Our own scripts combine them and fit the constants.", "caveats": ["Those differ slightly, which adds to the error of any difference between the runs, and can by itself fail a check."]}, "caution": "Some of these results are doubtful; see the notes after them.", "values": {"bulk_modulus_in_GPa": null, "shear_modulus_in_GPa": null, "Young's_modulus_in_GPa": null}, "structure": {"cell": {"a": 2.968, "c": 12.711}, "sites": [["Cr", "4f", "1/3", "2/3", 0.584], ["Ga", "2c", "1/3", "2/3", 0.25], ["C", "2a", 0, 0, 0]], "relaxed_in": "PBE0", "starting_structure": "a calculated one from the Materials Project"}, "notes_on_the_results": {"notes": ["There are no reliable elastic constants in PBE0. A strained cell lies 2.1 meV per atom higher than it would if its stress were linear in the strain, so the stresses give no reliable elastic constants. That can happen where a strain lets an open shell's orbitals or spins settle into another state, or where the crystal is near an instability.", "A linear fit to the stresses all the same gives, in GPa, C₁₁ = 210, C₁₂ = 41.5, C₁₃ = −20.7, C₃₃ = 178, C₄₄ = 102 (atoms relaxed under strains of about 2%, x along a and y in the plane of a and b). Hill's mean of those gives a bulk modulus of 65.1 GPa and a shear modulus of 96.4 GPa. These numbers may be far off, and don't count as results."]}, "run_times": {"this_calculation": ["r²SCAN relaxation in a fixed cell for the elastic constants, 5 runs (8 atoms, 3,174 k-points, spin-polarised): from 90 s (3 steps) to 8.4 min (4 steps) on 16 vCPUs, summing to 19 min.", "PBE0 relaxation in a fixed cell for the elastic constants, 5 runs (8 atoms, 162 k-points, spin-polarised): from 3.8 min (4 steps) to 14 min (3 steps) on 16 vCPUs (AMD EPYC), summing to 41 min.", "r²SCAN single point for the elastic constants, 9 runs (8 atoms, spin-polarised): from 19 s (162 k-points) to 49 s (300 k-points) on 4 vCPUs (Intel Xeon), summing to 4.5 min.", "r²SCAN single point for the elastic constants, 5 runs (8 atoms, 3,174 k-points, spin-polarised): 29 s to 2.7 min each on 16 vCPUs (AMD EPYC), summing to 6.5 min.", "PBE0 single point for the elastic constants, 4 runs (8 atoms, 300 k-points, spin-polarised): 4.5 to 11 min each on 16 vCPUs, summing to 31 min.", "Together these used 26 vCPU-hours."]}}